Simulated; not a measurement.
{"formula": "YPdGe3", "space_group": "P2/m", "property": "optical response and colour of a metal", "method": {"name": "r²SCAN", "program": "dft", "known_error": "In our tests on 21 metals, its reflectance near 633 nm missed the measured one by 4 percentage points in the median, but by 19 to 28 in copper, TiN and AuAl₂, and in an earlier test by 38 in VN."}, "notes": ["The spectrum is that of independent particles, without local fields or spin–orbit coupling. The free electrons' damping isn't calculated, but taken as 0.1 eV. The transitions between bands are smeared by 0.1 eV, and their lifetimes, which would smooth peaks and dips, are left out.", "A reflectance is a flat surface's at normal incidence, and the colour is that of its mirror reflection in daylight. They and ε are means over polarisations. The film is free-standing and has that mean ε, and the sunlight is AM1.5G. The sphere is far smaller than the wavelength, and a value for a range is a mean over photon energy.", "The lowest plasmon is taken as the first energy at which ε₁ rises through zero with an ε₂ under 2, or under 5 if that zero is sharp. The strongest peak of energy loss can lie far higher. Over 8 eV ε₁ often grazes zero, so the plasmon can be many eV wide, and another zero could have counted. Its energy hasn't been tested against measurement."], "structure": {"cell": {"a": 4.28, "b": 4.107, "c": 11.316, "beta": 100.7}, "sites": [["Y", "2m", 0.1722, 0, 0.3388], ["Pd", "2n", 0.355, 0.5, 0.7733], ["Ge", "2m", 0.4752, 0, 0.107], ["Ge", "2n", 0.0707, 0.5, 0.1107], ["Ge", "2n", 0.2789, 0.5, 0.5568]], "relaxed_in": "r²SCAN", "starting_structure": "a calculated one from the Alexandria database"}, "values": {"unscreened_plasma_energy_of_free_electrons_eV": 3.96, "least_unscreened_plasma_energy_over_polarisations_eV": 2.32, "polarisation_of_plasmon_and_onset": "in the direction in which the crystal conducts best", "lowest_plasmon_eV": 15.41, "interband_onset_eV": null, "reflectance_percent": {"450 nm": 52, "550 nm": 52, "633 nm": 54, "650 nm": 54}, "permittivity_at_633_nm": {"ε1": 2.7, "ε2": 20}, "interband_ε2": {"0.5 eV": 48, "0.75 eV": 39, "1 eV": 32, "1.25 eV": 23, "1.5 eV": 20, "2 eV": 20, "3 eV": 16, "5 eV": 8.5}, "colour_CIELAB": {"L*": 78, "a*": 1, "b*": 1, "C*": 1}, "sunlight_absorbed_by_an_opaque_piece_percent": 43, "daylight_through_a_10_nm_film_percent": 23, "width_of_hyperbolic_range_eV": 0.0, "absorption_of_a_small_sphere_in_water_um2_per_um3": {"400 to 700 nm": 14, "700 to 1350 nm": 5.0}, "mean_interband_ε2_from_800_to_2500_nm": 31}, "ground_state": {"method": "r²SCAN", "program": "dft", "energy_above_hull_meV_per_atom": 46, "magnetic_order": "none"}, "notes_on_the_results": {"notes": ["The free electrons' plasma energy is 3.96 eV (4.8 along b, 4.3 at 4° from a and 2.3 nearly perpendicular to the ab plane). The plasmon is given for light polarised in the direction in which the crystal conducts best. With the transitions between bands, the lowest plasmon lies at 15.41 eV, where that polarisation's ε₁ rises through zero and ε₂, with the free electrons' part, is 0.62.", "For light polarised in the direction in which the crystal conducts best, the ε₂ of the transitions between bands is already over 1 at 0.3 eV, the lowest energy that is looked at, so no onset is given. A clear window, in which it stays under 1 just above the plasmon, is looked for only where the plasmon lies under 5 eV.", "At 633 nm, by axis, ε is −3.7 + 19i along b, −1.8 + 19i nearly perpendicular to the bc plane and 14 + 22i at 4° from c. Depending on the polarisation, the reflectance runs from 51 to 57%, a contrast of 6 points.", "The absorption of a small sphere of it in water has no strong, clear peak between 0.5 and 5 eV, but rises to 60 μm² per μm³ by 5 eV. The sphere's plasmon needs ε₁ near −3.5 and a small ε₂.", "From 0.42 eV to 3.40 eV, ε₁ is negative for one polarisation and positive for another. But to count as hyperbolic it has to be larger in size than ε₂ in both, and no such range is 0.05 eV wide. Within that stretch it comes nearest at 1.16 eV, where ε is −12 + 23i along b and 10 + 19i at 5° from c."]}, "run_times": {"this_property": ["r²SCAN single point with independent-particle optics (10 atoms, 320 k-points, 80-point k-mesh for the optics, 149 bands, k·p interpolation between the k-points): 44 s on 16 vCPUs (AMD EPYC)."]}}